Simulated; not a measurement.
{"formula": "InSb", "space_group": "F-43m", "property": "the elastic constants, and the bulk, shear and Young's moduli, in a hybrid", "method": {"name": "small strains in a hybrid, starting from the crystal as relaxed in B3LYP", "program": "dft", "run_in": "B3LYP", "as_run": ["The DFT code strained the relaxed crystal in B3LYP. Its stresses are corrected for a coarse k-mesh by runs of r²SCAN. r²SCAN has next to no gap there, so that correction is rough. With unscreened exchange a metal's shear constants may be further off."], "in_general": "The crystal is strained slightly along each independent direction, in the hybrid that relaxed it and its own magnetic order. Each cell's atoms are relaxed on a coarse k-mesh, and r²SCAN's change of stress on a fine one corrects for that, except in a magnetic or correlated insulator, or where a strain nearly closes r²SCAN's gap. The moduli are Hill's means at 0 K. The DFT code relaxes the crystal and each strained cell's atoms, and gives the stresses. Our own scripts combine them and fit the constants."}, "caution": "Some of these results are doubtful; see the notes after them.", "structure": {"cell": {"a": 6.662}, "sites": [["In", "4a", 0, 0, 0], ["Sb", "4c", 0.25, 0.25, 0.25]], "relaxed_in": "B3LYP", "starting_structure": "a measured one from the Crystallography Open Database"}, "values": {"bulk_modulus_in_GPa": 37, "shear_modulus_in_GPa": 23, "Young's_modulus_in_GPa": 56}, "notes_on_the_results": {"notes": ["The DFT code strained the relaxed crystal in B3LYP. Its stresses are corrected for a coarse k-mesh by runs of r²SCAN. r²SCAN has next to no gap there, so that correction is rough. With unscreened exchange a metal's shear constants may be further off.", "Elastic constants in GPa (atoms relaxed under strains of about 2%): C₁₁ = 57.7, C₁₂ = 26.7, C₄₄ = 29.0.", "A polycrystal, by Hill's mean: bulk modulus 37.0 GPa, shear modulus 22.5 GPa, Young's modulus 56.2 GPa, Poisson's ratio 0.25.", "With 1,000 k-points on the coarse mesh in place of 729, the bulk and shear moduli are 37.0 and 22.5 GPa, and single strains' stiffnesses move by up to 1%.", "Held at the hybrid's lattice and not its own, and with its atoms relaxed, r²SCAN gives a bulk modulus of 34.3 GPa and a shear modulus of 21.7 GPa."], "on_the_method": {"caveats": ["With 1,000 k-points on the coarse mesh in place of 729, the bulk and shear moduli are 37.0 and 22.5 GPa, and single strains' stiffnesses move by up to 1%."]}}, "run_times": {"this_calculation": ["r²SCAN relaxation in a fixed cell for the elastic constants (2 atoms, 17×17×17 k-mesh, 1 step): 11 s on 4 vCPUs (AMD EPYC).", "r²SCAN relaxation in a fixed cell for the elastic constants, 2 runs (2 atoms, 17×17×17 k-mesh, 3 steps): 49 to 50 s each on 16 vCPUs (Intel Xeon).", "B3LYP relaxation in a fixed cell for the elastic constants, 2 runs (2 atoms, 9×9×9 k-mesh, 1 step): 45 to 95 s each on 16 vCPUs.", "r²SCAN single point for the elastic constants, 6 runs (2 atoms): from 4 s (9×9×9 k-mesh) to 18 s (17×17×17 k-mesh) on 4 vCPUs (AMD EPYC), summing to 61 s.", "B3LYP single point for the elastic constants, 2 runs (2 atoms, 10×10×10 k-mesh): 77 s to 1.8 min each on 16 vCPUs.", "Together these used 2.0 vCPU-hours."]}}